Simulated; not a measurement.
{"material": "amorphous Ti₇₄Nb₂₀Ta₆ oxide", "nominal_atomic_percent": {"Nb": 6.39, "O": 68.05, "Ta": 1.92, "Ti": 23.64}, "how_its_cells_were_made": "The learned potential PET-MAD-S 1.6 cooled 6 melts of about 98 atoms (starting temperature 2700 to 3400 K) at 59 to 74 K/ps, with its pressure corrected to DFT's, to 45% of their starting temperature, and then to 300 K in a few ps. VASP, in r²SCAN+rVV10 without spin, then relaxed each glass's atoms and volume at 0 K. Springs kept the hot anions from pairing. So fast a quench leaves more disorder than a real glass has, and the composition may really crystallise or unmix.", "cell": "Number 2 of 6. One cell's values scatter about the glass's.", "atoms_in_the_cell": {"Nb": 6, "O": 66, "Ta": 2, "Ti": 23}, "structure": {"method": "A learned potential's quench, last relaxed in r²SCAN+rVV10 by our DFT code.", "cubic_cell_side_angstrom": 10.511, "positions_angstrom": {"Nb": [[0.86, 3.33, 9.03], [1.59, 7.87, 6.74], [3.3, 8.61, 3.51], [2.53, 3.98, 5.61], [5.22, 0.29, 6.5], [10.23, 7.47, 0.56]], "O": [[6.97, 7.0, 5.45], [7.47, 8.32, 0.5], [4.8, 2.07, 5.84], [0.13, 1.54, 2.03], [0.22, 3.6, 4.97], [6.57, 8.07, 8.54], [5.89, 5.86, 7.54], [9.76, 2.71, 7.6], [8.9, 6.11, 0.85], [6.62, 5.28, 0.05], [3.8, 4.83, 1.52], [8.57, 9.15, 4.41], [7.82, 2.63, 9.73], [10.47, 6.99, 4.04], [5.61, 2.12, 3.33], [7.17, 3.11, 7.07], [3.89, 8.66, 9.55], [10.36, 4.65, 9.68], [8.32, 5.61, 8.6], [6.15, 0.89, 8.16], [3.65, 1.17, 9.57], [8.59, 8.29, 7.21], [7.29, 0.66, 5.51], [0.51, 6.39, 6.74], [0.97, 4.37, 2.36], [2.23, 2.06, 5.21], [8.49, 2.54, 3.88], [3.38, 7.31, 7.26], [8.36, 0.05, 10.31], [6.17, 4.52, 5.1], [3.71, 10.3, 7.36], [1.93, 5.5, 4.69], [5.09, 7.33, 1.22], [4.02, 6.16, 9.67], [3.25, 9.36, 1.68], [0.03, 1.96, 10.01], [1.48, 3.78, 7.19], [1.53, 7.23, 0.29], [6.48, 9.92, 3.07], [5.89, 9.15, 5.98], [2.65, 7.03, 2.61], [8.67, 5.49, 5.96], [10.02, 8.72, 1.89], [5.21, 2.99, 0.74], [6.43, 4.95, 2.6], [8.6, 0.1, 7.84], [7.33, 7.15, 3.06], [3.64, 3.83, 3.81], [3.87, 4.6, 6.64], [9.68, 8.26, 9.51], [8.93, 3.43, 1.29], [2.53, 3.71, 9.85], [1.41, 9.0, 8.19], [0.14, 9.04, 5.77], [1.55, 10.44, 0.01], [9.96, 0.88, 5.55], [8.14, 0.87, 2.08], [4.05, 10.43, 4.49], [5.8, 0.29, 0.47], [2.4, 8.22, 5.07], [9.1, 5.02, 3.56], [1.4, 1.29, 7.84], [1.37, 9.79, 3.32], [2.99, 1.55, 2.41], [4.91, 7.86, 3.88], [5.09, 3.45, 8.8]], "Ta": [[1.65, 0.42, 1.81], [5.34, 1.69, 9.77]], "Ti": [[3.82, 1.64, 4.17], [2.45, 5.17, 2.83], [8.98, 9.87, 6.13], [4.74, 7.32, 8.41], [6.76, 6.69, 1.29], [3.42, 7.8, 0.53], [8.12, 9.1, 9.02], [0.46, 2.08, 6.27], [8.33, 4.71, 10.17], [5.67, 4.13, 6.8], [7.64, 6.67, 7.27], [10.32, 8.7, 3.87], [8.11, 1.98, 8.01], [7.41, 5.59, 4.28], [9.81, 3.44, 2.95], [4.18, 4.4, 10.15], [7.14, 9.98, 1.3], [5.13, 3.76, 2.46], [2.29, 0.02, 8.75], [6.59, 8.48, 4.33], [10.29, 5.47, 5.17], [9.12, 1.65, 0.61], [7.25, 1.26, 3.79]]}}, "density": {"method": "The volume that VASP's r²SCAN+rVV10 gave after the learned potential's quench.", "known_error": "It was 4% from the measured density (root mean square) in 45 oxide glasses and dense films.", "g_per_cm3": 4.4}, "thermal_conductivity": {"method": "Calculated by the harmonic theory of Allen and Feldman, in r²SCAN+rVV10 without spin, by our plane-wave PAW DFT code. That relaxed the cell's atoms again at its volume, to 0.003 eV/Å, and found its force constants by perturbation theory, at 500 eV and Γ. They were interpolated to 4×4×4 wavevectors, with the long-ranged forces of the Born charges. A mode's diffusivity sums its couplings to the others by the heat flux, and we gave that sum's delta function a Gaussian's standard deviation of 1.2 meV, which is four spacings of the lower half of the modes. The modes have Bose–Einstein statistics, and the structure is frozen at every temperature. Anharmonicity, the long free paths of sound waves, any electrons' heat and a film's interfaces are left out.", "known_error": "It usually reads low, and it failed its check on films. For about 55 bulk oxide glasses at room temperature, it gave a median 0.8 of the measured value, and 0.65 to 1.1 for eight in ten. About a quarter of those were measured as diffusivities, which we multiplied by our own heat capacities. For 19 oxide and nitride films the median was 0.8 too, but that range was 0.5 to 1.6, and it predicted the changes between one laboratory's films no better than assuming none. In–Zn and In–Ga–Zn oxides read 0.45 to 0.75, and no oxide of Hf or Zr could be checked. Other temperatures are nearly unchecked, and the cold values can be much lower still, as Si₃N₄'s was at 100 K.", "cautions": ["Some of these results are doubtful; see the notes after them."], "at_300_k_w_per_m_k": 1.05, "along_x_y_and_z_at_300_k_w_per_m_k": [1.08, 0.979, 1.1], "by_temperature_w_per_m_k": {"100 K": 0.483, "150 K": 0.7, "200 K": 0.858, "250 K": 0.971, "300 K": 1.05, "400 K": 1.16, "500 K": 1.22, "600 K": 1.26}, "notes_on_the_results": {"cautions": ["In this cell, some interpolated modes away from Γ are imaginary, and are left out."]}}, "dielectric_response": {"method": "Perturbation theory in r²SCAN+rVV10 by our DFT code, on a shifted 2×2×2 mesh, with the ions' part from the harmonic modes at Γ. One soft mode can dominate that part in a cell.", "known_error": "These weren't themselves checked against measurements. In 356 oxide cells both constants were a median 2% above those of a method in VASP, whose static constant erred by about 25% against measured oxides. That one was 1.6 to 1.8 times too high for five of nine films with much La or Zr, and only 0.4 to 0.6 of the four highest measured constants, those of Nb₂O₅, SrTa₂O₆, LaLuO₃ and a bismuth borate.", "electronic_dielectric_constant": 5.42, "static_dielectric_constant": 34.9, "mean_born_charges_e": {"Nb": 6.26, "O": -2.7, "Ta": 6.2, "Ti": 5.57}}, "run_times": ["r²SCAN+rVV10 relaxation, perturbation theory with a field and Allen–Feldman sums in our DFT code (97 atoms): 515 s on 16 vCPUs (AMD EPYC)."]}